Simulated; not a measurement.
{"formula": "BaZn2Sb2", "space_group": "Pnma", "property": "lattice thermal conductivity", "of": {"temperature_K": 300}, "method": {"name": "the phonons' Boltzmann equation with three-phonon, four-phonon and isotope scattering but none by electrons, and wave-like tunnelling between branches, on forces from r²SCAN+rVV10", "program": "The DFT code, phono3py 4.13 and FourPhonon 1.3, with our own scripts for the force constants", "known_error": "In our test of r²SCAN near 300 K on 44 crystals that are bonded in three dimensions, it lay typically 13% above single crystals' measured values and 50% above polycrystals', and one in ten was off by a factor of 2. None of those was a metal or a magnet, or held hydrogen."}, "notes": ["The crystal is taken as perfectly ordered, and any mixing of its elements on one kind of site, as in a solid solution, would usually lower the conductivity, and greatly if their masses differ widely.", "The conductivity is a mean over directions, for the perfect lattice as it is at 0 K, whether or not that survives to this temperature.", "The force constants were fitted to the forces in 70 randomly displaced supercells, without the long-range forces of Born charges, which need a gap.", "The strongest bonds set the cubic forces' share, which says little of a loosely held atom.", "The carriers' medians are weighted by the heat that each mode carries, and that of the free path needn't be the product of the other two. These medians follow whichever modes still carry the heat, so more scattering can raise them.", "The carriers' speed along a direction is only its part that way, and the figures that name no direction are of the mean.", "Branches are counted from the lowest at each wavevector.", "The phonons' mesh has 325 wavevectors, and a listed mode's share of the heat is that of all its equivalent wavevectors together. The modes nearest Γ also stand for the longer waves that the mesh misses, so their shares, and those of the lowest frequencies, depend on the mesh.", "Tunnelling between branches is in the conductivity, and is left out of the shares of the heat and of the medians.", "An element's sites are numbered in the order in which the structure lists them.", "The heat capacity and the diffusivity too are the vibrations' alone.", "The supercells' electrons are smeared by 0.2 eV, which weakens any anomaly that comes from the Fermi surface.", "Wavevectors q are in the reciprocal axes of the conventional cell.", "The values leave out spin–orbit coupling."], "caution": "The crystal's structure or ground state is in some doubt; see the notes after the results.", "values": {"conductivity_W_per_m_K": 1.5, "conductivity_by_axis_W_per_m_K": {"a": 0.97, "b": 2.3, "c": 1.2}, "isotopically_pure_conductivity_W_per_m_K": 1.5, "conductivity_in_100_nm_grains_W_per_m_K": 1.2, "conductivity_by_axis_within_one_100_nm_grain_W_per_m_K": {"a": 0.78, "b": 1.9, "c": 0.9}, "frequency_below_which_heat_is_carried_in_100_nm_grains_cm-1": {"50%": 46, "90%": 97}, "percent_of_heat_by_the_lowest_three_branches_in_100_nm_grains": 40, "lattice_thermal_diffusivity_mm2_per_s": 1.0, "isochoric_heat_capacity_MJ_per_m3_K": 1.47, "heat_carriers": {"median_free_path_nm": 12, "median_speed_km_per_s": 1.6, "median_lifetime_ps": 8.1, "percent_of_heat_capacity_that_carries_half_the_heat": 2.2}, "heat_carriers_along_the_best_direction": {"median_speed_km_per_s": 1.3, "median_lifetime_ps": 6.6, "percent_of_heat_capacity_that_carries_half_the_heat": 2.3}, "heat_carriers_along_the_worst_direction": {"median_speed_km_per_s": 1.2, "median_lifetime_ps": 11, "percent_of_heat_capacity_that_carries_half_the_heat": 0.56}, "frequency_below_which_heat_is_carried_cm-1": {"50%": 40, "90%": 88}, "percent_of_heat_by_frequency_cm-1": {"0 to 20": 14, "20 to 40": 36, "40 to 60": 26, "60 to 80": 13, "80 to 100": 4, "100 to 120": 3, "over 120": 4}, "percent_of_heat_by_branch": {"1": 14, "2": 17, "3": 18, "4": 4, "5": 2, "6": 3, "7 to 60": 41}, "modes_that_carry_the_most_heat": [{"branch": 3, "at": "q = (0, 0, 1/5)", "equivalent_wavevectors": 2, "frequency_cm-1": 21, "speed_km_per_s": 3.5, "lifetime_ps": 49, "percent_of_heat": 3.8}, {"branch": 2, "at": "q = (1/5, 1/13, 0)", "equivalent_wavevectors": 4, "frequency_cm-1": 16, "speed_km_per_s": 1.8, "lifetime_ps": 71, "percent_of_heat": 2.6}, {"branch": 3, "at": "q = (0, 1/13, 0)", "equivalent_wavevectors": 2, "frequency_cm-1": 21, "speed_km_per_s": 3.6, "lifetime_ps": 29, "percent_of_heat": 2.3}, {"branch": 3, "at": "q = (0, 1/13, 1/5)", "equivalent_wavevectors": 4, "frequency_cm-1": 30, "speed_km_per_s": 3.3, "lifetime_ps": 18, "percent_of_heat": 2.2}, {"branch": 3, "at": "q = (1/5, 0, 1/5)", "equivalent_wavevectors": 4, "frequency_cm-1": 29, "speed_km_per_s": 3.0, "lifetime_ps": 18, "percent_of_heat": 1.9}, {"branch": 2, "at": "q = (0, 1/13, 1/5)", "equivalent_wavevectors": 4, "frequency_cm-1": 17, "speed_km_per_s": 2.0, "lifetime_ps": 41, "percent_of_heat": 1.8}, {"branch": 3, "at": "q = (1/5, 0, 0)", "equivalent_wavevectors": 2, "frequency_cm-1": 20, "speed_km_per_s": 3.1, "lifetime_ps": 25, "percent_of_heat": 1.8}, {"branch": 2, "at": "q = (1/5, 1/13, 1/5)", "equivalent_wavevectors": 8, "frequency_cm-1": 21, "speed_km_per_s": 1.9, "lifetime_ps": 20, "percent_of_heat": 1.5}], "heat_capacity_weighted_anharmonic_linewidth_percent_of_frequency": 2.2, "cubic_forces_at_classical_thermal_displacements_percent_of_harmonic": 23, "four_phonon_percent_of_heat_carrying_phonons_scattering": 10, "tunnelling_percent_of_conductivity": 10}, "measured": ["Measured: thermal conductivity 1.6 W/(m K) (polycrystal, p-type).", "Measured: thermal conductivity 1.6 W/(m K) (295 K, less the electrons' part, room-temperature lattice thermal conductivity)."], "structure": {"cell": {"a": 10.523, "b": 4.495, "c": 11.578}, "sites": [["Ba", "4c", 0.2452, 0.25, 0.1775], ["Zn", "4c", 0.0516, 0.25, 0.8801], ["Zn", "4c", 0.0975, 0.25, 0.4513], ["Sb", "4c", 0.3501, 0.25, 0.4628], ["Sb", "4c", 0.476, 0.25, 0.8385]], "relaxed_in": "r²SCAN+rVV10", "starting_structure": "a calculated one from the Materials Project"}, "ground_state": {"method": "r²SCAN+rVV10", "program": "dft", "energy_above_hull_meV_per_atom": 0, "magnetic_order": "none"}, "notes_on_the_results": {"notes": ["In r²SCAN+rVV10 the crystal has no gap, or one of under 0.1 eV. Heat that electrons carry, which is most of a good metal's, is left out, and so is their scattering of phonons. In our test, InAs, InSb and black phosphorus, whose calculated gaps are under 0.1 eV, came within 13% of their measured conductivities. Cu, TiC and θ-TaN came within 15% of the lattice's part in published calculations that have that scattering, but W was 4 times as high. Al was about 2 to 3.5 times as high as published even without it. TiN, HfN, TaC and NbC, which were checked for their high values, were 4 to 9 times as high as published lattice parts.", "The conductivity would be 11% higher without four-phonon scattering, and 2% lower in the relaxation-time approximation.", "Our own correction for the longest sound waves, which phono3py's mesh samples poorly, gives 10% of the conductivity.", "The grains' walls are taken to scatter every phonon. The conductivity in grains includes 0.15 W/(m K) of tunnelling, which was calculated again with the walls' scattering added to the modes' widths. The values by axis within one grain include tunnelling.", "Tunnelling isn't calculated again for the mean values without four-phonon scattering and with one isotope of each element, but is held at 0.15 W/(m K).", "By the fitted force constants, the lowest optical mode at Γ is 32 cm⁻¹, moving the atoms mostly along b, with 57% of its kinetic energy on Sb (44% on Sb2 and 13% on Sb1), 31% on Zn (24% on Zn2) and 13% on Ba; and the lowest mode of the waves that double the cell, at q = (0, 0, 1/2), is 25 cm⁻¹, moving the atoms mostly along a, with 45% of its kinetic energy on Sb (24% on Sb2 and 22% on Sb1), 31% on Ba and 24% on Zn (13% on Zn2 and 11% on Zn1). Under 40 cm⁻¹ the fit can be off by tens of cm⁻¹, and can hide a weak instability. A mode can be low because its atoms are heavy, so these shares needn't show which atom is held most loosely.", "A separate calculation of its harmonic spectrum, by frozen waves, found no imaginary mode at its own wavevectors.", "The remaining notes are on the crystal's structure and ground state.", "Learned potentials relaxed some other structures of this formula and put them higher, and DFT didn't calculate them, so one may still be lower.", "In r²SCAN+rVV10, a gap as narrow as this crystal's is often half the real one, or less."]}, "run_times": {"this_property": ["Drawing of randomly displaced supercells: 2 s on 4 vCPUs (AMD EPYC).", "r²SCAN+rVV10 single point, 74 runs: from 29 s (60 atoms, 12 k-points) to 3.3 min (100 atoms, 24 k-points) on 16 vCPUs (AMD EPYC), summing to 93 min.", "phono3py and FourPhonon, phonon Boltzmann transport with three-phonon scattering and randomly sampled four-phonon processes, after a fit of force constants to given forces (20 atoms, 325 three-phonon q-points): 4.0 min on 16 vCPUs (AMD EPYC).", "Together these used 26 vCPU-hours."]}}